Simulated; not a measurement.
{"formula": "Sr2YPaN4", "space_group": "P2/m", "property": "orbital make-up of the electronic states", "method": {"name": "r²SCAN, with Löwdin's projections of the states", "program": "our DFT code", "known_error": "In our tests on 61 crystals, our DFT code and VASP agreed within 0.05 eV on a centre and 1 point on a share nine times in ten, but another choice of orbitals often changes a share by 10 to 60% of itself, and typically moves a centre by 0.1 eV, or by 0.3 for an early metal's d and 0.7 for a metal's p."}, "notes": ["Our DFT code projects the states on free atoms' orbitals, made orthogonal by Löwdin's method, and our own script averages over energy, so counts and shares are approximate.", "A shell's centre is the mean energy of the middle 80% of its filled states, over all its element's atoms, and its marks are the means around their 10% and 90% points. Its count includes its share of the bonds, so a formally empty shell has one too.", "What a shell has below the lowest energy that is counted, as in the 2s bands of N, O and F, is left out, so its count can be short.", "Energies are from the valence-band top, and states are counted down to −12 eV. A shell may have gaps between its marks, so its centre is a mean and needn't be a level. Weight in a distant band can pull a mark far out, and the centre too.", "In reality the 5f states of Pa are much changed by spin–orbit coupling and by correlation, which are left out, so their figures are only a rough guide.", "The shares of the highest filled and the lowest empty state are means over any states that are degenerate with them. Those within 0.3 eV can differ, since a flatter band nearby can outweigh that state.", "The rest of the states lies in shells that aren't named, such as most elements' outer s, or in no orbital, as between the atoms. Most metals' empty p shells aren't projected on, so their neighbours' counts and shares take in part of that weight.", "The empty d shell of Sr is projected on for the shares, and not for the counts.", "The d shells of Sr, Y and Pa are wide enough to take in part of the neighbours' states, so their weight in the filled states can be too high.", "The remaining notes are on the crystal's structure and ground state.", "Few compounds of Pa have been made, so a missing competing phase is likelier than usual.", "The gap in r²SCAN is typically 20 to 30% too narrow, by our tests.", "With spin–orbit coupling a gap in r²SCAN is usually too narrow, so it needn't be nearer the real one than the gap without."], "structure": {"cell": {"a": 6.136, "b": 3.611, "c": 6.331, "beta": 108.61}, "sites": [["Sr", "1a", 0, 0, 0], ["Sr", "1e", 0.5, 0.5, 0], ["Y", "1f", 0, 0.5, 0.5], ["Pa", "1g", 0.5, 0, 0.5], ["N", "2m", 0.2549, 0, 0.7048], ["N", "2n", 0.2746, 0.5, 0.2945]], "relaxed_in": "r²SCAN", "starting_structure": "a calculated one from the Alexandria database"}, "values": {"filled_shells": {"Y 4d": {"electrons_per_atom": 1.5, "centre_eV": -1.82, "lower_mark_eV": -6.5, "upper_mark_eV": -0.7}, "Pa 6d": {"electrons_per_atom": 2.0, "centre_eV": -2.32, "lower_mark_eV": -3.6, "upper_mark_eV": -1.2}, "Pa 5f": {"electrons_per_atom": 1.6, "centre_eV": -1.24, "lower_mark_eV": -4.4, "upper_mark_eV": -0.5}, "N 2p": {"electrons_per_atom": 4.2, "centre_eV": -1.54, "lower_mark_eV": -2.8, "upper_mark_eV": -0.5}}, "shares_within_0.3_eV_of_the_valence_band_top_percent": {"N 2p": 74, "Pa 5f": 10, "Sr 4d": 5, "Y 4d": 2, "Pa 6d": 1, "the rest": 8}, "shares_within_0.3_eV_of_the_conduction_band_bottom_percent": {"Sr 4d": 55, "Y 4d": 18, "Pa 6d": 17, "Pa 5f": 4, "N 2p": 4, "the rest": 2}, "shares_of_the_highest_filled_state_percent": {"N 2p": 74, "Pa 5f": 18, "the rest": 8}, "shares_of_the_lowest_empty_state_percent": {"Sr 4d": 57, "Pa 6d": 22, "Y 4d": 17, "N 2p": 2, "the rest": 1}}, "ground_state": {"method": "r²SCAN", "program": "our DFT code", "energy_above_hull_meV_per_atom": 16, "magnetic_order": "none"}, "run_times": {"this_property": ["Our DFT code, r²SCAN single point with density of states, 2 runs (8 atoms, 140 k-points, 1,350-point k-mesh for the density of states): 18 to 19 s each on 16 vCPUs (Intel Xeon).", "Of these, the runs added for the analysis of the shells (methods run: r²SCAN) used 4.8 vCPU-minutes.", "Of these, the runs added for the analysis of the band edges (methods run: r²SCAN) used 5.1 vCPU-minutes.", "A calculation may also rest on runs that weren't added for it."]}}